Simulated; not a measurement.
{"formula": "ScCl3", "space_group": "R-3", "property": "relaxed structure and ground state", "method": {"name": "optB88-vdW", "program": "VASP 6.6.1", "in_general": "The crystal is relaxed with density functional theory in VASP, a plane-wave PAW code, using optB88-vdW, a nonlocal van der Waals functional, with spin. DFT starts from a learned potential's guess (PET-MAD or PET-OMat) where that lies near the starting structure, and from the starting structure too where the guess goes far. A few collinear magnetic orders are tried wherever a moment survives, and the relaxation keeps the starting symmetry unless such an order lowers it. All this is at 0 K, for perfectly ordered crystals, without zero-point energy, spin–orbit coupling or a Hubbard U. VASP gives the energies, forces and stresses, and our own optimiser moves the atoms and the cell, with the stress corrected for the finite cutoff."}, "structure": {"cell": {"a": 6.356, "c": 17.554}, "sites": [["Sc", "6c", 0, 0, 0.1666], ["Cl", "18f", -0.0005, 0.3543, 0.5807]], "relaxed_in": "optB88-vdW", "starting_structure": "a measured one from the Crystallography Open Database", "before_relaxation": {"space_group": "R-3", "cell": {"a": 6.378, "c": 17.79}, "sites": [["Sc", "6c", 0, 0, 0.1667], ["Cl", "18f", 0.001, 0.3457, 0.5791]]}}, "values": {"volume_Å3_per_atom": 25.59, "density_g_per_cm3": 2.45, "formation_energy_eV_per_atom": -2.41, "band_gap_eV": 3.55, "least_direct_gap_eV": 3.73, "magnetic_order": "none"}, "measured": ["Measured at 293 K: a = 6.378 Å and c = 17.790 Å (Acta Chemica Scandinavica, 1994; COD 1558410). The relaxed volume is 2.0% smaller. In the measured cell, the relaxed fractional coordinates put every atom within 0.07 Å of its measured place."], "notes_on_the_results": {"notes": ["Relaxed ScCl₃: space group R-3, 8 atoms in the primitive cell, 25.59 Å³ per atom, 2.45 g/cm³", "Neighbours: Sc has 6 Cl (3 at 2.49 and 3 at 2.50 Å) [ScCl₆ octahedron, angles 85 to 93°]. Cl has 2 Sc at 2.49 and 2.50 Å (95° apart). The shortest Sc–Sc distance is 3.67 Å.", "The strongest bonds, judged by their lengths, form layers, and the shortest contact between those is Cl–Cl at 3.65 Å.", "Formation energy: −2.410 eV per atom, from hcp Sc (space group P6_3/mmc) and Cl₂ molecules.", "Magnetism: no moments survive from a start with parallel spins.", "Band gap (optB88-vdW): 3.55 eV, indirect, from Γ to the zone-boundary point k = (0.5, 0, 0.5). The least direct gap is 3.73 eV, at the zone-boundary point k = (0.5, 0, 0.5). Here k is in the reciprocal axes of the conventional cell."]}, "run_times": {"this_calculation": ["VASP, optB88-vdW single point (8 atoms, 25 k-points, spin-polarised, light settings): 39 s on 16 vCPUs (AMD EPYC).", "The learned potential PET-OMat, finite-difference Hessian to precondition DFT's relaxation, 2 runs (8 atoms): 11 to 12 s each on 4 vCPUs (AMD EPYC).", "VASP, optB88-vdW relaxation, 2 runs (8 atoms): 2.4 min (25 k-points, 5 steps) and 2.7 min (100 k-points, 3 steps) on 16 vCPUs (AMD EPYC).", "VASP, optB88-vdW single point with band energies (8 atoms, 4×4×4 k-mesh, bands at 156 k-points): 2.0 min on 16 vCPUs (Intel Xeon).", "Together these used 2.1 vCPU-hours."]}}